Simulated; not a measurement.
{"property": "the formation energy of a kink in a step, from a kinked vicinal face", "crystal": "fcc Rh", "terrace": "(110)", "step": "the step along [1-10]", "kinked_faces": "(15 17 -3)", "series": ["Kinks in the step along [1-10] on Rh(110), by the kinks' spacing", "Kinks every 3 periods in the step along [1-10] between the (110) terraces of fcc crystals, by the crystal"], "method": "Plane-wave PAW DFT in VASP 6.6.1, in r²SCAN+rVV10, PBEsol, RPBE and LDA, with the dataset Rh (made for PBE), a cutoff of 400 eV and 0.3 eV of first-order Methfessel–Paxton smearing, from which the energies are extrapolated to none. In rVV10, b is 11.95. PBEsol relaxed the atoms, keeping their symmetry, until no force passed 0.009 eV/Å, with rough real-space projectors and at least 10 k-points in the whole zone. Each method's energy is a single point on that structure, stretched to the method's own bulk lattice, on at least 48 k-points in PBEsol and as dense a mesh in the others. Each slab's energy includes a small correction for the truncation of its Ewald sum. The runs have no spin. There is no spin–orbit, zero-point or thermal term. No reconstruction was tried, though some real faces and edges have one.", "definitions": "At a kink a step moves sideways by one row of atoms. Its energy is that of a vicinal face with regularly kinked steps, less that of its terraces, from flat slabs, and less that of the same length of straight step, from a vicinal face with nearly the same terraces' width and thickness. It includes the kinks' interaction at this spacing. The distance between thermal kinks is an estimate for independent single kinks with no vibrational entropy: a × (1 + exp(ε/kT)/2), where a is the spacing of the edge's atoms and ε is the kink's energy. Each slab was cut from the bulk crystal with a centre of inversion, so that its two faces are alike, and no atom is held. Lengths are in Å, and atoms are listed from the outermost in. Neighbours are those within 3.20 Å as cut. An atom's move and the mean change in its distances to them are from the slab as cut. Its d centre is the mean energy of its filled d states, relative to the Fermi level.", "kink_energy_meV": {"r²SCAN+rVV10": 284, "PBEsol": 287, "RPBE": 235, "LDA": 297}, "changes_in_PBEsol's_kink_energy_in_numerical_checks": {"slabs about 9.5 Å thick in place of 12.5": "+49 meV (17%)", "a k-mesh about 1.25 times as coarse each way": "-1 meV (0%)", "slabs about 18 Å thick in place of 12.5": "+1 meV (0%)"}, "trial_with_spin": "In r²SCAN+rVV10, on the relaxation's k-mesh and begun with 1 μB on each transition-metal atom, the thinner kinked slab kept up to 0.61 μB on an atom, and changed in energy by -26 meV for each kink, with its terrace and all that lies beneath.", "mean_distance_between_thermal_kinks_nm": {"25 °C": {"r²SCAN+rVV10": 8400.0, "PBEsol": 9600.0, "RPBE": 1300.0, "LDA": 14000.0}, "200 °C": {"r²SCAN+rVV10": 140.0, "PBEsol": 150.0, "RPBE": 43.0, "LDA": 200.0}, "400 °C": {"r²SCAN+rVV10": 18.0, "PBEsol": 19.0, "RPBE": 8.0}}, "in_PBEsol": {"kinked_slabs": [{"kinks'_spacing_ang": 8.0, "terraces'_mean_width_ang": 10.1, "missing_neighbours_per_kink_beyond_the_straight_step's": 1.0, "fall_in_the_kink's_energy_by_relaxation_meV": 11, "face": "(15 17 -3)", "atoms": {"Rh": 75}, "thickness_in_the_terrace's_layers": 9.4, "cell_ang": [[8.851, 0.0, 0.0], [2.816, 9.2, 0.0], [0.0, 0.0, 24.2]], "upper_face's_atoms_that_lack_neighbours": ["Rh at 5.69 4.86 18.05; 6 neighbours; moved by +0.05 +0.01 -0.16; bonds -2.9%; d centre -2.22 eV", "Rh at 8.06 3.76 17.89; 7 neighbours; moved by +0.01 +0.03 -0.15; bonds -2.2%; d centre -2.39 eV", "Rh at 1.61 2.64 17.74; 7 neighbours; moved by +0.00 +0.04 -0.14; bonds -2.0%; d centre -2.37 eV", "Rh at 4.03 1.50 17.60; 7 neighbours; moved by +0.01 +0.02 -0.11; bonds -1.8%; d centre -2.33 eV", "Rh at 6.45 0.37 17.43; 7 neighbours; moved by +0.01 +0.02 -0.11; bonds -1.9%; d centre -2.35 eV", "Rh at 2.82 8.44 17.27; 7 neighbours; moved by +0.00 +0.01 -0.11; bonds -1.9%; d centre -2.37 eV", "Rh at 5.22 7.28 17.14; 8 neighbours; moved by -0.01 -0.02 -0.07; bonds -1.3%; d centre -2.50 eV", "Rh at 7.64 6.17 17.00; 9 neighbours; moved by +0.00 +0.00 -0.06; bonds -1.2%; d centre -2.66 eV", "Rh at 10.06 5.04 16.84; 9 neighbours; moved by +0.01 -0.01 -0.05; bonds -1.2%; d centre -2.68 eV", "Rh at 3.62 3.93 16.73; 10 neighbours; moved by +0.00 +0.01 +0.01; bonds -0.6%; d centre -2.79 eV", "Rh at 6.03 2.78 16.57; 11 neighbours; moved by +0.00 -0.02 +0.01; bonds -0.7%; d centre -3.02 eV", "Rh at 8.46 1.66 16.39; 11 neighbours; moved by +0.01 -0.01 +0.00; bonds -0.6%; d centre -3.03 eV", "Rh at 2.02 0.52 16.26; 11 neighbours; moved by +0.01 -0.02 +0.03; bonds -0.4%; d centre -2.98 eV", "Rh at 7.24 8.60 16.09; 11 neighbours; moved by +0.00 -0.02 +0.03; bonds -0.3%; d centre -2.98 eV", "Rh at 9.65 7.47 15.93; 11 neighbours; moved by +0.00 -0.02 +0.03; bonds -0.4%; d centre -2.98 eV", "Rh at 3.21 6.36 15.76; 11 neighbours; moved by -0.01 -0.01 +0.03; bonds -0.4%; d centre -2.98 eV"]}], "straight_slab": {"terraces'_width_ang": 9.4, "face": "(5 5 -1)", "thickness_in_the_terrace's_layers": 9.2, "cell_ang": [[2.669, 0.0, 0.0], [1.334, 9.529, 0.0], [0.0, 0.0, 23.6]], "upper_face's_atoms_that_lack_neighbours": ["Rh at 2.67 3.02 17.48; 7 neighbours; moved by +0.00 +0.03 -0.13; bonds -2.0%; d centre -2.35 eV", "Rh at 1.33 8.79 16.97; 7 neighbours; moved by +0.00 +0.01 -0.12; bonds -1.9%; d centre -2.36 eV", "Rh at 1.33 5.03 16.51; 9 neighbours; moved by +0.00 -0.01 -0.05; bonds -1.2%; d centre -2.67 eV", "Rh at 1.33 1.30 16.04; 11 neighbours; moved by +0.00 -0.01 +0.02; bonds -0.6%; d centre -3.01 eV", "Rh at 2.67 7.07 15.53; 11 neighbours; moved by +0.00 -0.03 +0.03; bonds -0.3%; d centre -2.97 eV"]}}, "bulk_lattices_ang": {"r²SCAN+rVV10": {"a": 3.795}, "PBEsol": {"a": 3.774}, "RPBE": {"a": 3.848}, "LDA": {"a": 3.754}}, "doubts": ["Some of these results are doubtful; see the notes after them."], "notes_on_the_results": {"doubts": ["In r²SCAN+rVV10, spin lowers the thinner kinked slab by 26 meV for each kink, so that method's values, which are without spin, aren't of its lowest state. The other methods weren't tried with spin."]}, "run_times": ["r²SCAN+rVV10 fit of a bulk lattice, in VASP (1 atoms): 94 s on 16 vCPUs (AMD EPYC).", "PBEsol fit of a bulk lattice, in VASP (1 atoms): 28 s on 16 vCPUs (Intel Xeon).", "RPBE fit of a bulk lattice, in VASP (1 atoms): 28 s on 16 vCPUs (AMD EPYC).", "LDA fit of a bulk lattice, in VASP (1 atoms): 46 s on 16 vCPUs (AMD EPYC).", "PBEsol relaxation of a slab, in VASP, 16 runs (6 to 23 atoms): 149 to 2,265 s each on 16 vCPUs (AMD EPYC, Intel Xeon).", "r²SCAN+rVV10 single point of a slab, in VASP, 15 runs (6 to 23 atoms): 503 to 4,604 s each on 16 vCPUs (AMD EPYC, Intel Xeon).", "PBEsol relaxation of a slab, in VASP, 4 runs (34 to 108 atoms): 259 to 2,712 s each on 32 vCPUs (AMD EPYC, Intel Xeon).", "r²SCAN+rVV10 single point of a slab, in VASP, 3 runs (57 to 75 atoms): 361 to 7,310 s each on 32 vCPUs (AMD EPYC).", "PBEsol single point of a slab, in VASP, 17 runs (6 to 23 atoms): 206 to 2,287 s each on 16 vCPUs (AMD EPYC, Intel Xeon).", "PBEsol single point of a slab, in VASP, 5 runs (34 to 108 atoms): 850 to 12,995 s each on 32 vCPUs (AMD EPYC, Intel Xeon).", "RPBE single point of a slab, in VASP, 15 runs (6 to 23 atoms): 170 to 1,682 s each on 16 vCPUs (AMD EPYC).", "RPBE single point of a slab, in VASP (75 atoms): 4,711 s on 32 vCPUs (AMD EPYC).", "LDA single point of a slab, in VASP, 15 runs (6 to 23 atoms): 179 to 2,414 s each on 16 vCPUs (AMD EPYC, Intel Xeon).", "LDA single point of a slab, in VASP (75 atoms): 3,343 s on 32 vCPUs (Intel Xeon)."]}